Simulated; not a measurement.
{"formula": "CdZnSi2P4", "space_group": "I-4", "property": "electric field gradients and quadrupole couplings", "method": {"name": "r²SCAN", "program": "dft", "known_error": "In our tests on 74 crystals, 83 quadrupole couplings of various elements lay typically 10% from the measured ones, and within 25% four times in five, though small ones can be far off."}, "notes": ["The gradients are for atoms at rest. Vzz is the tensor's principal value of largest size. A coupling is the size of eQVzz/h, for the isotope's tabulated quadrupole moment Q (Stone, IAEA, INDC(NDS)-0833, 2021). A site's number counts its element's sites in the structure's order.", "The remaining notes are on the crystal's structure and ground state.", "The gap in r²SCAN is typically 20 to 30% too narrow, by our tests."], "caution": "Some of these results are doubtful; see the notes after them.", "structure": {"cell": {"a": 5.526, "c": 10.512}, "sites": [["Cd", "2a", 0, 0, 0], ["Zn", "2c", 0, 0.5, 0.25], ["Si", "2b", 0, 0, 0.5], ["Si", "2d", 0, 0.5, 0.75], ["P", "8g", 0.2184, 0.2384, 0.6304]], "relaxed_in": "r²SCAN", "starting_structure": "a calculated one from the Open Quantum Materials Database"}, "values": {"sites": {"Cd": {"Vzz_1e21_V_per_m2": 3.38, "asymmetry": 0.0}, "Zn": {"Vzz_1e21_V_per_m2": 2.62, "asymmetry": 0.0, "Vzz_axis": "along c", "isotope": "67Zn", "quadrupole_coupling_size_MHz": 7.74, "highest_NQR_line_MHz": 2.32}, "Si1": {"Vzz_1e21_V_per_m2": -0.49, "asymmetry": 0.0}, "Si2": {"Vzz_1e21_V_per_m2": 0.4, "asymmetry": 0.0}, "P": {"Vzz_1e21_V_per_m2": -5.25, "asymmetry": 0.88}}}, "ground_state": {"method": "r²SCAN", "program": "dft", "energy_above_hull_meV_per_atom": 14, "magnetic_order": "none"}, "notes_on_the_results": {"notes": ["Where the asymmetry is near 1, Vzz's sign and axis say little."]}, "run_times": {"this_property": ["r²SCAN single point with electric field gradients (8 atoms, 245 k-points): 12 s on 4 vCPUs (AMD EPYC)."]}}